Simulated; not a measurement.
{"formula": "Ru2MnSi", "space_group": "Fm-3m", "property": "relaxed structure and ground state", "method": {"name": "AM05", "program": "VASP 6.6.1", "in_general": "The crystal is relaxed with density functional theory in VASP, a plane-wave PAW code, using AM05, a GGA functional, with spin. DFT starts from a learned potential's guess (PET-MAD or PET-OMat) where that lies near the starting structure, and from the starting structure too where the guess goes far. A few collinear magnetic orders are tried wherever a moment survives, and the relaxation keeps the starting symmetry unless such an order lowers it. All this is at 0 K, for perfectly ordered crystals, without zero-point energy, spin–orbit coupling, a Hubbard U or long-range dispersion forces. VASP gives the energies, forces and stresses, and our own optimiser moves the atoms and the cell, with the stress corrected for the finite cutoff."}, "structure": {"cell": {"a": 5.836}, "sites": [["Ru", "8c", 0.25, 0.25, 0.25], ["Mn", "4a", 0, 0, 0], ["Si", "4b", 0.5, 0.5, 0.5]], "relaxed_in": "AM05", "starting_structure": "a calculated one from the Materials Cloud three-dimensional crystals database, as copied in the data set Massive Atomic Diversity", "before_relaxation": {"space_group": "Fm-3m", "cell": {"a": 5.844}, "sites": [["Ru", "8c", 0.25, 0.25, 0.25], ["Mn", "4a", 0, 0, 0], ["Si", "4b", 0.5, 0.5, 0.5]]}}, "values": {"volume_Å3_per_atom": 12.42, "density_g_per_cm3": 9.53, "formation_energy_eV_per_atom": -0.487, "band_gap_eV": 0.0, "magnetic_order": "antiferromagnetic", "net_spin_moment_μB_per_formula_unit": 0.0, "largest_atomic_spin_moment_μB": 2.85}, "notes_on_the_results": {"notes": ["Relaxed Ru₂MnSi: space group Fm-3m, 4 atoms in the primitive cell, 12.42 Å³ per atom, 9.53 g/cm³", "Neighbours: Ru has 4 Mn at 2.53 Å, 4 Si at 2.53 Å and 6 Ru at 2.92 Å. Mn has 8 Ru at 2.53 Å and 6 Si at 2.92 Å. Si has 8 Ru at 2.53 Å and 6 Mn at 2.92 Å.", "Formation energy: −0.487 eV per atom, from hcp Ru (space group P6_3/mmc), fcc Mn (space group Fm-3m, not its usual form) and Si (space group Fd-3m).", "Magnetism: antiferromagnetic, with no net moment. Spins are opposed in half of the Mn–Mn pairs at 4.13 Å and in all at 5.84 Å. The spins form alternating (111) layers, 3.4 Å apart. The moments within atomic spheres, whose radii are about 0.4 of each atom's shortest bond and so grow with it, are Ru ±0.07, Mn ±2.85 μB.", "This is the lowest state found from five collinear starts. On the structure relaxed from parallel spins, rougher runs with fewer k-points give the states these energies in meV per Mn, by the share of Mn–Mn pairs that are opposed: this order (half at 4.13 Å and all at 5.84 Å), −40; parallel, 0; 2/3 at 4.13 Å and none at 5.84 Å, +52; 2/3 at 4.13 Å and 1/3 at 5.84 Å, +67. With each relaxed and with the full k-points, this state lies 40 meV per Mn below parallel spins. The list leaves out the state without moments, which lies at +904.", "Band gap (AM05): none, so it is a metal. The density of states at the Fermi level, averaged over about 0.1 eV, is 0.60 per eV per atom."]}, "run_times": {"this_calculation": ["VASP, AM05 single point, 7 runs: from 11 s (4 atoms, 8×8×8 k-mesh, light settings) to 2.2 min (8 atoms, 500 k-points, spin-polarised) on 16 vCPUs, summing to 6.2 min.", "VASP, AM05 single point (16 atoms, 128 k-points, spin-polarised, light settings): 2.1 min on 32 vCPUs (Intel Xeon).", "The learned potential PET-OMat, finite-difference Hessian to precondition DFT's relaxation, 4 runs: from 8 s (4 atoms) to 8 s (8 atoms) on 4 vCPUs (Intel Xeon), summing to 32 s.", "VASP, AM05 relaxation, 4 runs (spin-polarised): from 56 s (4 atoms, 7×7×7 k-mesh, 2 steps) to 4.4 min (8 atoms, 500 k-points, 3 steps) on 16 vCPUs, summing to 11 min.", "VASP, AM05 single point with band energies (8 atoms, 500 k-points, bands at 150 k-points, spin-polarised): 3.7 min on 16 vCPUs (AMD EPYC).", "Together these used 6.6 vCPU-hours."]}}